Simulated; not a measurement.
{"formula": "Rh2PtInB", "space_group": "P4/mmm", "property": "optical response and colour of a metal", "method": {"name": "r²SCAN", "program": "dft", "known_error": "In our tests on 21 metals, its reflectance near 633 nm missed the measured one by 4 percentage points in the median, but by 19 to 28 in copper, TiN and AuAl₂, and in an earlier test by 38 in VN."}, "notes": ["The spectrum is that of independent particles, without local fields or spin–orbit coupling. The free electrons' damping isn't calculated, but taken as 0.1 eV. The transitions between bands are smeared by 0.1 eV, and their lifetimes, which would smooth peaks and dips, are left out.", "A reflectance is a flat surface's at normal incidence, and the colour is that of its mirror reflection in daylight. They and ε are means over polarisations. The film is free-standing and has that mean ε, and the sunlight is AM1.5G. The sphere is far smaller than the wavelength, and a value for a range is a mean over photon energy.", "The lowest plasmon is taken as the first energy at which ε₁ rises through zero with an ε₂ under 2, or under 5 if that zero is sharp. The strongest peak of energy loss can lie far higher. Over 8 eV ε₁ often grazes zero, so the plasmon can be many eV wide, and another zero could have counted. Its energy hasn't been tested against measurement."], "structure": {"cell": {"a": 4.142, "c": 4.147}, "sites": [["Rh", "2e", 0, 0.5, 0.5], ["Pt", "1a", 0, 0, 0], ["In", "1c", 0.5, 0.5, 0], ["B", "1b", 0, 0, 0.5]], "relaxed_in": "r²SCAN", "starting_structure": "a calculated one from the Alexandria database"}, "values": {"unscreened_plasma_energy_of_free_electrons_eV": 1.65, "least_unscreened_plasma_energy_over_polarisations_eV": 1.45, "polarisation_of_plasmon_and_onset": "across c", "lowest_plasmon_eV": 20.92, "interband_onset_eV": null, "reflectance_percent": {"450 nm": 54, "550 nm": 61, "633 nm": 59, "650 nm": 58}, "permittivity_at_633_nm": {"ε1": 4.0, "ε2": 30}, "interband_ε2": {"0.5 eV": 18, "0.75 eV": 23, "1 eV": 37, "1.25 eV": 39, "1.5 eV": 36, "2 eV": 30, "3 eV": 9.0, "5 eV": 7.9}, "colour_CIELAB": {"L*": 82, "a*": -5, "b*": 6, "C*": 7}, "sunlight_absorbed_by_an_opaque_piece_percent": 43, "daylight_through_a_10_nm_film_percent": 17, "width_of_hyperbolic_range_eV": 0.0, "absorption_of_a_small_sphere_in_water_um2_per_um3": {"400 to 700 nm": 17, "700 to 1350 nm": 3.1}, "mean_interband_ε2_from_800_to_2500_nm": 32}, "ground_state": {"method": "r²SCAN", "program": "dft", "energy_above_hull_meV_per_atom": 28, "magnetic_order": "none"}, "notes_on_the_results": {"notes": ["The free electrons' plasma energy is 1.65 eV (1.7 across c and 1.5 along c). The plasmon is given for light polarised across c, where the crystal conducts best. That polarisation's ε₁ first rises through zero at 0.22 eV, but with an ε₂ of 39 that is too damped to count as a plasmon. The lowest zero that is sharp, or has little loss, is the plasmon at 20.92 eV.", "Up to 8 eV, the mean ε₂ of the transitions between bands has local peaks of 41 at 1.3 eV and 11 at 4.5 eV. For light polarised across c, the ε₂ of the transitions between bands is already over 1 at 0.3 eV, the lowest energy that is looked at, so no onset is given. A clear window, in which it stays under 1 just above the plasmon, is looked for only where the plasmon lies under 5 eV.", "At 633 nm, by axis, ε is 8.7 + 29i across c and −5.5 + 33i along c. Depending on the polarisation, it reflects 56% across c and 64% along c, a contrast of 8 points.", "Between 0.5 and 5 eV, a small sphere of it in water absorbs with its most prominent peak at 3.14 eV, where its cross-section for each volume is 38 μm² per μm³ and ε is −1.7 + 7.1i for the polarisation that absorbs most. The sphere's plasmon needs ε₁ near −3.5 and a small ε₂.", "From 7.43 eV to 8 eV, the highest that is looked at, ε₁ is negative for one polarisation and positive for another, and that is the widest of several such stretches. But to count as hyperbolic it has to be larger in size than ε₂ in both, and no such range is 0.05 eV wide. Within that stretch it comes nearest at 7.96 eV, where ε is −1.1 + 5.8i across c and 1.2 + 6.4i along c."]}, "run_times": {"this_property": ["r²SCAN single point with independent-particle optics (5 atoms, 864 k-points, 74 bands, k·p interpolation between the k-points): 46 s on 4 vCPUs (AMD EPYC)."]}}